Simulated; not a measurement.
{"series": "Re on Sn's site in different crystals", "what_changes": "the host, in order of its band gap", "about": "These values are gathered from the members' own records, and the series may have further members that aren't given here. A pair of members is compared in the methods that have both. The methods disagree on it if two put it in opposite orders, each by more than any stated margin, and it's otherwise too close to tell if one is within that margin. Signs are counted likewise. A percentage is null where the mean size is within the margin. Agreement between methods doesn't show that they're right.", "quantities": [{"quantity": "the donor level, at which it stops being positive, in eV below the conduction-band bottom", "methods_and_checks": ["Each member is one guest atom in a supercell at one k-point, corrected for the cell's size, and usually by a larger cell in r²SCAN, which in narrow gaps has four. With VASP its structures were searched for in PBEsol and relaxed in r²SCAN, with rVV10 where that is named. The hybrids HSE06 and DD-RSH-CAM, in our DFT code, start mainly from those and from each other's, and r²SCAN's levels are set against HSE06's band edges, so the three aren't independent. Spin–orbit coupling is left out. Where an element has several sites, members may be on different ones. A value that isn't settled is left out, and the members' own records have further doubts. On 104 measured levels r²SCAN was 14% of the gap off on average, which passed our mark. It missed on 3d metals on a site and in Ge. On 105 measured levels HSE06 was 13% of the gap off on average, which passed our mark. It missed on 3d metals on a site, on interstitials and in Ge. On 98 measured levels DD-RSH-CAM was 16% of the gap off on average, which passed our mark. It missed on 3d metals on a site, on interstitials, in Ge, on single acceptors, on interstitial hydrogen and on 3d metals. The tests of the method as it's run here weren't blind: the calculation, and our rules for which values count, were refined after results on those cases had been seen, though nothing was fitted to them. In earlier blind tests against measurement, all three passed our mark on hydrogen and missed it on single donors, and r²SCAN passed it on 3d metals and missed it on single acceptors. A level in the gap is never negative, so the tally of signs says nothing here."], "members": [{"member": "SnO (P4/nmm)", "r²SCAN+rVV10": 0.25, "HSE06": 0.22, "DD-RSH-CAM": 0.29}, {"member": "SnO2 (P4_2/mnm)", "r²SCAN": 0.21, "HSE06": 0.39, "DD-RSH-CAM": 1.1}, {"member": "Zn2SnO4 (P4_122)", "r²SCAN": 0.82, "HSE06": 0.88, "DD-RSH-CAM": 1.59}], "agreement": {"margin": 0.05, "all methods": {"on_each_member's_sign": {"agree": 3, "disagree": 0}, "on_each_pair's_order": {"agree": 3, "disagree": 0}}, "DD-RSH-CAM against HSE06": {"on_each_member's_sign": {"agree": 3, "disagree": 0}, "on_each_pair's_order": {"agree": 3, "disagree": 0}, "mean_difference": 0.497, "mean_absolute_difference_as_percent_of_the_mean_size": 100.0, "mean_absolute_difference_in_changes_between_members_as_percent_of_their_mean_size": 97.0}, "r²SCAN against HSE06": {"on_each_member's_sign": {"agree": 2, "disagree": 0}, "on_each_pair's_order": {"agree": 1, "disagree": 0}, "mean_difference": -0.12, "mean_absolute_difference_as_percent_of_the_mean_size": 18.9, "mean_absolute_difference_in_changes_between_members_as_percent_of_their_mean_size": 24.5}}}, {"quantity": "formation energy from the elements at 0 K, with the Fermi level in mid-gap, in eV", "methods_and_checks": ["The guest comes from its element at 0 K, and any atom that it replaces returns to its own, so no compound limits their chemical potentials. The Fermi level is in the middle of HSE06's gap, and each method has its own lowest charge there. The elements have r²SCAN's structures and magnetic orders in each method, but for weak moments and moves worth under 0.05 eV, and any change that r²SCAN found in a larger supercell is added in each. Unless it's noted otherwise, the r²SCAN and rev-vdW-DF2 values are VASP's, shifted by our DFT code's difference from it on single points in r²SCAN. The HSE06 value comes from the same code and supercells as its levels, with no dispersion forces. The rev-vdW-DF2 value comes from single points in VASP on r²SCAN's structures and spins, at each charge within 0.5 eV of the lowest in r²SCAN. HSE06's and rev-vdW-DF2's formation energies haven't been checked against measurements."], "members": [{"member": "SnO (P4/nmm)", "note": "The charge in mid-gap is 0 in r²SCAN+rVV10, 0 in HSE06, +1 in rev-vdW-DF2. HSE06's value rests on elemental Re, and a hybrid is poorly suited to a metal with partly filled d bands.", "r²SCAN+rVV10": 3.68, "HSE06": 3.2, "rev-vdW-DF2": 3.97}, {"member": "SnO2 (P4_2/mnm)", "note": "HSE06's value rests on elemental Re, and a hybrid is poorly suited to a metal with partly filled d bands. The shift of VASP's values is 0.46 eV downwards.", "r²SCAN": -0.5, "HSE06": -0.25, "rev-vdW-DF2": -0.85}, {"member": "Zn2SnO4 (P4_122)", "note": "HSE06's value rests on elemental Re, and a hybrid is poorly suited to a metal with partly filled d bands. The shift of VASP's values is 0.49 eV downwards.", "r²SCAN": 0.27, "HSE06": 0.35, "rev-vdW-DF2": 0.09}], "agreement": {"margin": 0.1, "all methods": {"on_each_member's_sign": {"agree": 2, "disagree": 0, "too_close_to_tell": 1}, "on_each_pair's_order": {"agree": 3, "disagree": 0}}, "rev-vdW-DF2 against HSE06": {"on_each_member's_sign": {"agree": 2, "disagree": 0, "too_close_to_tell": 1}, "on_each_pair's_order": {"agree": 3, "disagree": 0}, "mean_difference": -0.03, "mean_absolute_difference_as_percent_of_the_mean_size": 42.9, "mean_absolute_difference_in_changes_between_members_as_percent_of_their_mean_size": 39.7}, "r²SCAN against HSE06": {"on_each_member's_sign": {"agree": 2, "disagree": 0}, "on_each_pair's_order": {"agree": 1, "disagree": 0}, "mean_difference": -0.165, "mean_absolute_difference_as_percent_of_the_mean_size": 55.0, "mean_absolute_difference_in_changes_between_members_as_percent_of_their_mean_size": 28.3}}}]}